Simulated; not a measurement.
{"formula": "La3CrWO6S3", "space_group": "P6_3/m", "property": "phonon spectrum", "method": {"name": "harmonic phonons by finite displacements in r²SCAN", "program": "The DFT code for the forces and phonopy 4.13 for the interpolation, with our own scripts for the force constants and sums", "known_error": "In our tests of r²SCAN on magnetic insulators, mostly with a U, the highest optical frequency at Γ, without any longitudinal shift, was typically 1% from the measured one and at worst 35% (17 crystals), and the entropy, which lacks the spins' part, up to 22% too low (4)."}, "notes": ["The force constants are from frozen waves at 4 distinct wavevectors, on a superlattice that is at least 11 Å across.", "The LO–TO splitting is from Born charges and ε∞ found by perturbation theory with PBEsol+U, on the crystal as relaxed in PBEsol+U, with a U of 2.8 eV on Cr and 6.2 eV on W, so the longitudinal modes and the highest frequency are less sure than the rest.", "The sums over the modes are given whether or not the crystal survives to each temperature, and leave out anharmonicity, thermal expansion and the spins' part.", "An instability between the calculated wavevectors could be missed, as could a weak one to a uniform strain.", "The Debye temperature is that of a Debye spectrum with the same mean frequency, and can lie far from the usual one, which rests on the sound waves.", "The dispersion's lines are in the reciprocal axes of the conventional cell, and run from Γ up to the wave that doubles the primitive cell. A point with * is interpolated, which is least sure for the lowest branches, and can make a real mode imaginary. At ζ = 0 the longitudinal modes have their shift for that direction.", "The values leave out spin–orbit coupling.", "The remaining notes are on the crystal's structure and ground state.", "r²SCAN can choose the wrong magnetic order, or give one to a crystal that really has none."], "caution": "The crystal's structure or ground state is in some doubt; see the notes after the results.", "structure": {"cell": {"a": 9.455, "c": 5.553}, "sites": [["La", "6h", 0.4081, 0.0889, 0.25], ["Cr", "2b", 0, 0, 0], ["W", "2c", "1/3", "2/3", 0.25], ["O", "12i", 0.1631, 0.5284, 0.0265], ["S", "6h", 0.0442, 0.8199, 0.25]], "relaxed_in": "r²SCAN", "starting_structure": "a calculated one from the Materials Project"}, "values": {"has_imaginary_modes": false, "highest_frequency_cm-1": 770, "optical_frequencies_at_gamma_cm-1": [79, 83, 83, 95, 96, 96, 96, 99, 109, 109, 113, 113, 117, 117, 130, 133, 134, 134, 150, 153, 153, 166, 166, 167, 193, 194, 194, 199, 199, 217, 222, 222, 224, 238, 238, 240, 241, 241, 248, 248, 256, 273, 273, 282, 282, 284, 284, 284, 322, 322, 323, 327, 332, 332, 342, 342, 346, 349, 349, 380, 380, 426, 426, 471, 471, 503, 503, 504, 504, 543, 543, 546, 573, 581, 585, 585, 601, 632, 632, 766, 770], "frequencies_at_zone_boundary_cm-1": {"M": [49, 54, 57, 61, 81, 82, 87, 88, 97, 100, 102, 104, 106, 109, 113, 119, 119, 122, 130, 130, 138, 147, 152, 166, 166, 180, 184, 188, 194, 196, 197, 202, 212, 217, 222, 230, 235, 237, 238, 242, 243, 249, 252, 262, 263, 268, 280, 284, 285, 288, 296, 313, 325, 326, 331, 335, 335, 341, 346, 347, 349, 353, 377, 424, 432, 434, 468, 477, 492, 504, 513, 523, 526, 544, 561, 570, 584, 587, 595, 607, 635, 651, 767, 769], "A": [75, 75, 75, 75, 88, 88, 101, 101, 101, 101, 105, 105, 117, 117, 117, 117, 134, 134, 143, 143, 143, 143, 150, 150, 157, 157, 157, 157, 176, 176, 208, 208, 235, 235, 235, 235, 250, 250, 250, 250, 257, 257, 262, 262, 273, 273, 273, 273, 310, 310, 310, 310, 323, 323, 333, 333, 371, 371, 371, 371, 411, 411, 411, 411, 455, 455, 477, 477, 477, 477, 537, 537, 537, 537, 541, 541, 580, 580, 580, 580, 627, 627, 765, 765], "L": [80, 80, 85, 85, 88, 88, 91, 91, 95, 95, 103, 103, 107, 107, 124, 124, 137, 137, 145, 145, 148, 148, 152, 152, 155, 155, 157, 157, 177, 177, 212, 212, 229, 229, 237, 237, 239, 239, 250, 250, 254, 254, 263, 263, 275, 275, 280, 280, 312, 312, 315, 315, 322, 322, 325, 325, 371, 371, 380, 380, 407, 407, 413, 413, 440, 440, 480, 480, 489, 489, 532, 532, 537, 537, 552, 552, 565, 565, 580, 580, 628, 628, 765, 765]}, "dispersion_cm-1": {"(ζ, 0, 0)": {"ζ = 0": [0, 0, 0, 79, 83, 83, 95, 96, 96, 96, 99, 109, 110, 113, 113, 117, 117, 130, 133, 134, 140, 150, 153, 166, 166, 167, 189, 193, 194, 194, 199, 199, 217, 222, 222, 224, 238, 240, 241, 241, 242, 248, 248, 256, 273, 273, 282, 282, 284, 284, 284, 322, 322, 323, 327, 332, 342, 343, 346, 348, 349, 349, 380, 426, 426, 426, 471, 471, 503, 504, 504, 519, 543, 543, 546, 573, 581, 585, 601, 628, 632, 632, 766, 770], "ζ = 1/4*": [28, 30, 53, 69, 83, 84, 88, 91, 94, 94, 100, 106, 107, 114, 114, 116, 119, 130, 132, 132, 137, 149, 156, 162, 166, 172, 188, 190, 193, 193, 201, 201, 216, 218, 222, 225, 237, 239, 240, 242, 242, 248, 252, 256, 267, 270, 281, 284, 284, 285, 291, 316, 324, 327, 328, 333, 339, 341, 345, 349, 349, 351, 379, 424, 429, 431, 470, 473, 498, 504, 508, 519, 536, 544, 553, 577, 580, 584, 599, 615, 634, 644, 766, 769], "ζ = 1/2": [49, 54, 57, 61, 81, 82, 87, 88, 97, 100, 102, 104, 106, 109, 113, 119, 119, 122, 130, 130, 138, 147, 152, 166, 166, 180, 184, 188, 194, 196, 197, 202, 212, 217, 222, 230, 235, 237, 238, 242, 243, 249, 252, 262, 263, 268, 280, 284, 285, 288, 296, 313, 325, 326, 331, 335, 335, 341, 346, 347, 349, 353, 377, 424, 432, 434, 468, 477, 492, 504, 513, 523, 526, 544, 561, 570, 584, 587, 595, 607, 635, 651, 767, 769]}, "(ζ, ζ, 0)": {"ζ = 0": [0, 0, 0, 79, 83, 83, 95, 96, 96, 96, 99, 109, 110, 113, 113, 117, 117, 130, 133, 134, 140, 150, 153, 166, 166, 167, 189, 193, 194, 194, 199, 199, 217, 222, 222, 224, 238, 240, 241, 241, 242, 248, 248, 256, 273, 273, 282, 282, 284, 284, 284, 322, 322, 323, 327, 332, 342, 343, 346, 348, 349, 349, 380, 426, 426, 426, 471, 471, 503, 504, 504, 519, 543, 543, 546, 573, 581, 585, 601, 628, 632, 632, 766, 770], "ζ = 1/3*": [55, 55, 64, 64, 64, 74, 89, 93, 103, 103, 105, 105, 109, 109, 113, 122, 122, 122, 124, 129, 129, 145, 154, 154, 180, 180, 180, 191, 193, 194, 194, 206, 206, 217, 225, 232, 237, 237, 241, 241, 241, 241, 260, 260, 264, 264, 284, 284, 284, 290, 290, 313, 326, 326, 330, 335, 341, 345, 345, 347, 347, 349, 376, 431, 431, 431, 469, 483, 483, 503, 520, 520, 528, 544, 566, 566, 582, 591, 591, 622, 622, 650, 768, 768], "ζ = 1/2": [49, 54, 57, 61, 81, 82, 87, 88, 97, 100, 102, 104, 106, 109, 113, 119, 119, 122, 130, 130, 138, 147, 152, 166, 166, 180, 184, 188, 194, 196, 197, 202, 212, 217, 222, 230, 235, 237, 238, 242, 243, 249, 252, 262, 263, 268, 280, 284, 285, 288, 296, 313, 325, 326, 331, 335, 335, 341, 346, 347, 349, 353, 377, 424, 432, 434, 468, 477, 492, 504, 513, 523, 526, 544, 561, 570, 584, 587, 595, 607, 635, 651, 767, 769]}, "(0, 0, ζ)": {"ζ = 0": [0, 0, 0, 79, 83, 83, 95, 96, 96, 98, 99, 109, 109, 113, 113, 117, 117, 130, 134, 134, 150, 150, 153, 153, 166, 166, 167, 193, 194, 194, 199, 199, 217, 222, 222, 224, 238, 238, 241, 241, 244, 248, 248, 256, 273, 273, 282, 282, 284, 284, 296, 322, 322, 323, 332, 332, 342, 343, 346, 349, 349, 380, 380, 426, 426, 445, 471, 471, 503, 503, 504, 504, 543, 543, 546, 581, 585, 585, 601, 609, 632, 632, 766, 770], "ζ = 1/4*": [43, 43, 72, 88, 88, 90, 98, 98, 99, 99, 105, 105, 109, 109, 112, 112, 123, 127, 145, 145, 148, 148, 149, 152, 156, 156, 156, 181, 181, 197, 207, 218, 220, 220, 234, 234, 237, 237, 246, 246, 249, 260, 261, 261, 266, 268, 277, 277, 292, 292, 313, 321, 325, 325, 336, 341, 349, 349, 361, 361, 389, 389, 392, 422, 422, 458, 469, 469, 494, 494, 513, 513, 540, 550, 550, 564, 572, 572, 615, 615, 616, 617, 765, 769], "ζ = 1/2": [75, 75, 75, 75, 88, 88, 101, 101, 101, 101, 105, 105, 117, 117, 117, 117, 134, 134, 143, 143, 143, 143, 150, 150, 157, 157, 157, 157, 176, 176, 208, 208, 235, 235, 235, 235, 250, 250, 250, 250, 257, 257, 262, 262, 273, 273, 273, 273, 310, 310, 310, 310, 323, 323, 333, 333, 371, 371, 371, 371, 411, 411, 411, 411, 455, 455, 477, 477, 477, 477, 537, 537, 537, 537, 541, 541, 580, 580, 580, 580, 627, 627, 765, 765]}}, "density_of_states": {"bin_width_cm-1": 40, "percent_of_modes": [0, 4, 14, 12, 6, 9, 11, 6, 8, 4, 4, 3, 4, 5, 4, 3, 0, 0, 0, 2]}, "mean_frequency_cm-1": 295, "mean_frequency_by_element_cm-1": {"La": 122, "Cr": 240, "W": 197, "O": 429, "S": 251}, "debye_temperature_of_the_mean_frequency_K": 566, "widest_gap_cm-1": 113, "branch_groups": [{"branches": 82, "range_cm-1": [0, 651], "kinetic_energy_percent": {"O": 41, "S": 22, "La": 22}}, {"branches": 2, "range_cm-1": [764, 770], "kinetic_energy_percent": {"O": 100}}], "zero_point_energy_meV_per_atom": 54.9, "vibrational_free_energy_meV_per_atom": {"50 K": 55, "100 K": 52, "200 K": 41, "298 K": 20, "600 K": -80, "1000 K": -270}, "vibrational_entropy_J_per_K_mol_atoms": {"50 K": 1.8, "100 K": 6.5, "200 K": 16.0, "298 K": 23.5, "600 K": 39.2, "1000 K": 51.5}, "isochoric_heat_capacity_J_per_K_mol_atoms": {"50 K": 4.0, "100 K": 10.0, "200 K": 17.2, "298 K": 20.5, "600 K": 23.6, "1000 K": 24.4}, "isochoric_specific_heat_at_298_K_J_per_g_K": 0.34, "mean_on_site_force_constant_N_per_m": {"La": 147, "Cr": 198, "W": 645, "O": 200, "S": 128}, "rms_displacement_along_one_axis_at_298_K_Å": {"La": 0.075, "Cr": 0.07, "W": 0.059, "O": 0.083, "S": 0.078}, "rms_displacement_along_one_axis_at_0_K_Å": {"La": 0.034, "Cr": 0.04, "W": 0.027, "O": 0.056, "S": 0.049}, "rms_displacement_by_axis_at_298_K_Å": {"La": {"c": 0.076, "perpendicular to c": 0.074}, "Cr": {"c": 0.067, "perpendicular to c": 0.071}, "W": {"c": 0.06, "perpendicular to c": 0.058}, "O": {"c": 0.082, "perpendicular to c": 0.084}, "S": {"c": 0.076, "perpendicular to c": 0.079}}}, "ground_state": {"method": "r²SCAN", "program": "dft", "energy_above_hull_meV_per_atom": 0, "magnetic_order": "antiferromagnetic"}, "notes_on_the_results": {"notes": ["The optical frequencies at Γ are without the shift of the longitudinal modes, which takes none above the highest.", "The zone's boundary is listed only where a wave doubles the cell. The softest mode there has 56% of its kinetic energy on La, 29% on W and 14% on O, and moves the atoms mostly along c.", "The forces are those of its calculated antiferromagnetic order at 0 K.", "The remaining notes are on the crystal's structure and ground state.", "Without a U, the gap in r²SCAN of a compound with moments on an open d shell can be several times too narrow."]}, "run_times": {"this_property": ["r²SCAN single point, 73 runs (spin-polarised): from 26 s (28 atoms, 72 k-points) to 3.3 min (56 atoms, 36 k-points) on 16 vCPUs (AMD EPYC), summing to 2.6 h.", "PBEsol+U single point (28 atoms, 36 k-points, spin-polarised): 26 s on 4 vCPUs (AMD EPYC).", "PBEsol+U single point (28 atoms, 112 k-points, spin-polarised): 18 s on 16 vCPUs (AMD EPYC).", "PBEsol+U relaxation (28 atoms, 36 k-points, spin-polarised, 6 steps): 31 s on 16 vCPUs (AMD EPYC).", "PBEsol+U single point with band energies, 2 runs (28 atoms, 112 k-points, spin-polarised): 32 s (bands at 35 k-points) and 34 s (bands at 59 k-points) on 16 vCPUs (AMD EPYC).", "PBEsol+U DFPT permittivity and Born charges with their ground state (28 atoms, 45 k-points, 288-point k-mesh for the field's response in a reduced basis, spin-polarised): 6.0 min on 32 vCPUs (AMD EPYC).", "phonopy, phonon spectrum and thermal properties from given force constants (28 atoms): 6 s on 4 vCPUs (AMD EPYC).", "phonopy, phonon density of states from given force constants (28 atoms): 3 s on 4 vCPUs (AMD EPYC).", "phonopy, phonon dispersion from given force constants (28 atoms): 1 s on 4 vCPUs (AMD EPYC).", "Together these used 45 vCPU-hours."]}}